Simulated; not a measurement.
{"series": "Guests put into the same voids of amorphous Ru₄₆W₂₈N₂₆, in which only the guest changes", "guest": "B", "host": "amorphous Ru₄₆W₂₈N₂₆", "what": "One extra B atom, put in turn into each cell's roomiest void and the roomiest that lies 4.5 Å or more from that, and the lowest way that was found out of the place in which it comes to rest. That can be the site of a host atom, which it has pushed away. These are single hops, often uphill or with neighbours moving too, and not a path across the film.", "method": "Plane-wave PAW DFT in our DFT code, in neutral cells at the host's own lattice, with a Gaussian smearing of 0.1 eV and no vibrational terms. r²SCAN relaxed the atoms to about 0.025 eV/Å, and ran climbing-image elastic bands to 0.06, at the one k-point (¼, ¼, ¼) and without the program's default test that a top has only one unstable direction. Its energies are single points with a search for lower electronic states, on a shifted 2×2×2 mesh, with a smooth cutoff centred on 510 eV, and are extrapolated to no smearing. PBEsol and RPBE have the same structures, scaled to the host's volume in that functional, with no relaxation or search of their own, so a very low barrier can come out negative. They start from r²SCAN's state, or for a foreign guest from V to Ni afresh, with a moment on it.", "search": "The learned potential PET-MAD-S 1.6 let the guest fall, up to six times, to any lower state that it found within 2 Å or behind a barrier under 0.3 eV. It then pulled it in up to 16 directions until it rested in a well 2 Å or more away, and relaxed up to six of those paths. r²SCAN ran up to four of the lowest. From r²SCAN's start, another learned potential then made bands to up to 32 points around the guest, and r²SCAN ran up to three of the lowest. Where r²SCAN met a lower start, both searches proposed again from there, for up to six rounds in all. r²SCAN's lowest band from the last start that moves the guest 1.8 Å or more is given, with any that ends in a well preferred.", "definitions": "The solution energy is the cell's with the guest, less the host's and that of an atom of the guest's element. Where the host relaxed to a lower state once the guest was taken out, that state is the reference (host_settled_by_eV). The barrier is the path's top over its start, and the top over the element is the sum of those two. Any settling of the glass along the path counts in its top and end. An element's reference is its crystal, relaxed in each functional: α-rhombohedral B. A rate is (kT/h) exp(−barrier/kT), with that prefactor assumed, for a guest that is already at the start. It ignores the hop back, and so is no rate of diffusion. Neighbours lie within 0.45 Å of the sum of the two covalent radii. Charges and volumes are Bader's, and are null where the program warned of unstable basins at or beside the guest, and for Be, whose charges proved erratic. Moments are Hirshfeld's, and in a host that is otherwise no magnet a small one on the cell alone may be an artefact. atoms_near lists those within 3.6 Å of the guest, by their x, y and z from it in Å. band is at the one k-point, and gives each image's distance of the guest from its start in Å, and its energy in eV. Of the other bands, an unfinished one was usually stopped as too high, so its top is no saddle, and one to no well ends under 0.05 eV below its top. band's_warnings are the program's own codes. estimated_change_at_a_relaxed_volume_eV comes from the pressures and the bulk modulus, and isn't included in any value.", "lab_check": "This missed its check. It rests on three loose measurements of Cu's activation energy, with a mark of 25% on average. The last probably includes the energy of solution, and our mean top over the element is 58% under it. We found no value that we could use for amorphous Ta–N, Ta–Si–N, Ti–Si–N, W–N or a carbide. In 32 scored cases in metallic glasses the same barrier was on average 53% off, and too low in all. So these single hops' barriers and rates shouldn't be taken for those of long-range diffusion. No solution energy was checked.", "known_errors": "Sites differ, so in nitrides and carbides a case's mean solution energy has a standard error of about 0.24 eV (34% of its typical size), and its mean barrier one of 0.23 eV (18%). In other hosts those are 0.16 eV (26%) and 0.18 eV (16%). A missed path leaves a barrier too high, and a missed site leaves a solution energy too high and usually its barrier too low. A settling of the glass that no run exposed counts as binding, and leaves a solution energy too low. The later rounds of the search lowered the first round's top by over 0.1 eV in 161 of 791 voids. In 5% of hops the motion across the top is chiefly the host's, so the barrier of the guest's own step may differ. In 15 cases, a search twice as hard from another seed moved 90 solution energies by a mean of 0.24 eV (31% of their mean size): 22 down and 14 up by over 0.1 eV, and at worst by 2.0. It moved 88 barriers by a mean of 0.29 eV (22% of their mean size): 22 down and 24 up by over 0.1 eV, and at worst by 2.5. It moved those 15 cases' mean barriers by a mean of 0.16 eV (12% of their mean size). Going from the one k-point to the mesh moved 1309 barriers of voids and vacancies by a mean of 0.05 eV (5% of their mean size), and a 3×3×3 mesh then moved 16 voids' barriers by a mean of 0.02 eV (1% of their mean size). VASP's r²SCAN, on the same structures, differed from 23 barriers by a mean of 0.005 eV (0.5% of their mean size). The test of a top's order left 13 voids' barriers unchanged, 12 of them in metallic glasses. Three more, in trial cells of nitrides, gave no comparison, as the repeat found a lower start. No larger cell was tried.", "the_host": {"cells": "3 periodic cells with no surface, chosen from four or five for a low energy and no strong Bragg peak, though so small a cell can be partly ordered or demixed. Learned potentials quenched them from the melt (NEP89, under 1 GPa, at about 9 and 30 K/ps; PET-MAD-S 1.6 at about 200 K/ps), with springs to keep hot anions from pairing. The learned PET-MAD-S 1.6 annealed each briefly and kept whichever of 400 or more local disturbances, swaps of unlike atoms among them, lowered it, and r²SCAN relaxed it to about zero stress. Such a glass can still settle further, and a deposited film can be more porous, less pure or crystalline.", "atoms_in_a_cell": {"N": 28, "Ru": 50, "W": 30}, "in_r²SCAN_without_spin": {"density_g_cm3": 13.04, "one_cell's_rough_bulk_modulus_GPa": 260, "states_at_the_Fermi_level_per_eV_and_atom": 0.58, "mean_Bader_charges_e": {"N": -1.32, "Ru": -0.07, "W": 1.34}}}, "over_the_voids": {"solution_energy_eV": {"count": 6, "mean": {"r²SCAN": -0.71, "RPBE": -0.58}, "r²SCAN's_range": [-1.25, -0.06], "r²SCAN's_standard_error": 0.18, "methods'_agreement_beyond_0.05_eV": {"on_each_member's_sign": {"agree": 5, "disagree": 1}, "on_each_pair's_order": {"agree": 12, "disagree": 1, "too_close_to_tell": 2}}}, "barrier_eV": {"count": 6, "mean": {"r²SCAN": 1.11, "PBEsol": 1.22, "RPBE": 1.03}, "r²SCAN's_range": [0.69, 1.86], "r²SCAN's_standard_error": 0.2, "methods'_agreement_beyond_0.05_eV": {"on_each_member's_sign": {"agree": 6, "disagree": 0}, "on_each_pair's_order": {"agree": 11, "disagree": 0, "too_close_to_tell": 4}}}, "top_over_the_element_eV": {"count": 6, "mean": {"r²SCAN": 0.4, "PBEsol": 0.46, "RPBE": 0.45}, "r²SCAN's_range": [0.02, 0.74], "r²SCAN's_standard_error": 0.12, "methods'_agreement_beyond_0.05_eV": {"on_each_member's_sign": {"agree": 4, "disagree": 0, "too_close_to_tell": 2}, "on_each_pair's_order": {"agree": 8, "disagree": 5, "too_close_to_tell": 2}}}}, "voids": [{"cell": 1, "took_the_site_of_a_host_atom": "N", "solution_energy_eV": {"r²SCAN": -1.07, "PBEsol": -0.87, "RPBE": -1.07}, "barrier_eV": {"r²SCAN": 1.61, "PBEsol": 1.74, "RPBE": 1.49}, "top_over_the_element_eV": {"r²SCAN": 0.55, "PBEsol": 0.87, "RPBE": 0.43}, "end_over_start_eV": {"r²SCAN": 1.02, "PBEsol": 1.22, "RPBE": 1.05}, "log10_of_the_hop's_rate_per_s": {"100 °C": {"r²SCAN": -8.9, "PBEsol": -10.6, "RPBE": -7.3, "spread": 3.3}, "400 °C": {"r²SCAN": 1.1, "PBEsol": 0.1, "RPBE": 2.0, "spread": 1.9}}, "in_r²SCAN": {"start's_distance_from_the_void_Å": 1.8, "at_the_start": {"neighbours": {"N": {"count": 1, "shortest_Å": 1.41, "mean_Å": 1.41}, "Ru": {"count": 3, "shortest_Å": 2.05, "mean_Å": 2.25}, "W": {"count": 3, "shortest_Å": 2.42, "mean_Å": 2.59}}, "charge_e": 0.7, "volume_Å³": 6.4, "moment_μB": 0.0, "atoms_near": "N 0.94 -0.46 -0.95; Ru -1.88 0.58 0.55; Ru -0.21 -1.10 1.93; W 0.30 1.51 1.87; Ru 2.18 1.11 -0.31; W 1.37 -2.06 0.21; W -0.45 2.66 -0.95; N -2.70 -0.39 -1.06; N -0.39 1.53 -2.55; N 2.25 1.31 1.77; N 1.56 2.81 -1.18; Ru 2.29 -0.43 -2.54; W -2.32 0.94 -2.48; N 0.74 -3.30 -1.23"}, "host_atoms_displaced_over_1_Å_at_the_start": {"N": 1}, "rise_in_the_cell's_pressure_on_insertion_GPa": 1.79, "estimated_change_at_a_relaxed_volume_eV": {"solution_energy": -0.05, "barrier": -0.03}, "at_the_top": {"neighbours": {"N": {"count": 2, "shortest_Å": 1.44, "mean_Å": 1.49}, "Ru": {"count": 4, "shortest_Å": 2.27, "mean_Å": 2.43}, "W": {"count": 1, "shortest_Å": 2.48, "mean_Å": 2.48}}, "charge_e": 1.28, "volume_Å³": 4.5, "moment_μB": 0.0, "atoms_near": "N 1.43 0.06 -0.17; N -0.98 0.71 -0.94; Ru -0.62 2.08 0.67; Ru 1.25 0.49 1.84; Ru -0.32 -1.69 1.73; W -1.83 -1.21 -1.15; Ru 0.57 -2.59 -0.67; N -0.27 -1.71 -2.31; Ru -2.11 0.32 1.99; W 2.84 -1.13 0.24; W -3.00 1.23 -0.48; W -0.81 2.00 -2.51; N 1.14 2.28 -2.39; N 2.36 -2.19 -1.47"}, "moving_most_across_the_top": "N, 1.4 Å from the guest", "at_the_end": {"neighbours": {"N": {"count": 2, "shortest_Å": 1.43, "mean_Å": 1.47}, "Ru": {"count": 4, "shortest_Å": 2.11, "mean_Å": 2.35}, "W": {"count": 2, "shortest_Å": 2.6, "mean_Å": 2.75}}, "charge_e": 1.37, "volume_Å³": 4.0, "moment_μB": 0.0}, "jump_Å": 2.41, "neighbours_left_behind": 4, "other_atoms_that_moved_over_1_Å": ["N 2.7"], "band": [[0.0, 0.0], [0.8, 1.08], [0.8, 1.28], [0.9, 1.42], [1.0, 1.39], [1.6, 1.34], [1.9, 1.59], [2.2, 1.34], [2.4, 1.01]], "other_bands'_tops_eV": ["2.11 (unfinished)", "2.42 (unfinished)", "2.40 (unfinished)"], "moved_with_spin": false, "rise_in_the_cell's_pressure_from_start_to_top_GPa": 0.47}}, {"cell": 1, "solution_energy_eV": {"r²SCAN": -1.25, "PBEsol": -1.18, "RPBE": -1.04}, "barrier_eV": {"r²SCAN": 1.86, "PBEsol": 1.77, "RPBE": 1.79}, "top_over_the_element_eV": {"r²SCAN": 0.61, "PBEsol": 0.6}, "end_over_start_eV": {"r²SCAN": 0.38, "PBEsol": 0.47, "RPBE": 0.38}, "log10_of_the_hop's_rate_per_s": {"100 °C": {"r²SCAN": -12.3, "PBEsol": -11.0, "RPBE": -11.3, "spread": 1.3}, "400 °C": {"r²SCAN": -0.8, "PBEsol": -0.1, "RPBE": -0.3, "spread": 0.7}}, "in_r²SCAN": {"start's_distance_from_the_void_Å": 0.9, "at_the_start": {"neighbours": {"N": {"count": 2, "shortest_Å": 1.47, "mean_Å": 1.47}, "Ru": {"count": 2, "shortest_Å": 2.15, "mean_Å": 2.24}, "W": {"count": 1, "shortest_Å": 2.91, "mean_Å": 2.91}}, "charge_e": 1.4, "volume_Å³": 5.0, "moment_μB": 0.0, "atoms_near": "N -1.07 -0.30 -0.95; N 0.86 -1.16 0.31; Ru 0.29 2.12 0.15; Ru 0.69 0.01 -2.23; Ru -1.34 1.55 -1.94; W 2.75 -0.90 -0.28; Ru -1.45 0.91 2.40; Ru 0.93 -2.55 -1.36; N -2.89 0.90 0.93; W -3.06 -0.47 -0.73; N 2.97 0.47 1.20; W 0.77 -2.82 1.43; N 0.21 -1.66 2.83; Ru -1.34 -1.85 -2.41; N 0.38 1.34 3.09; N -2.88 -1.71 1.16; W -2.44 2.64 0.00"}, "host_atoms_displaced_over_1_Å_at_the_start": {}, "rise_in_the_cell's_pressure_on_insertion_GPa": 0.7, "estimated_change_at_a_relaxed_volume_eV": {"solution_energy": -0.01, "barrier": 0.0}, "at_the_top": {"neighbours": {"N": {"count": 2, "shortest_Å": 1.49, "mean_Å": 1.62}, "Ru": {"count": 2, "shortest_Å": 2.08, "mean_Å": 2.14}, "W": {"count": 2, "shortest_Å": 2.4, "mean_Å": 2.54}}, "charge_e": 1.09, "volume_Å³": 5.7, "moment_μB": 0.0, "atoms_near": "N 1.32 -0.02 0.68; N -0.37 -1.72 0.02; Ru -1.10 1.73 0.33; Ru -0.65 -0.78 -1.96; W 1.55 -1.77 -0.46; W 0.85 1.04 2.32; Ru 0.06 1.86 -2.11; N 0.40 2.61 1.35; N -2.50 -1.03 -1.37; N 2.84 -0.52 -1.35; N -0.92 0.75 3.15; Ru -2.65 0.90 -1.93; W 3.37 0.21 0.67"}, "moving_most_across_the_top": "the guest", "at_the_end": {"neighbours": {"N": {"count": 1, "shortest_Å": 1.45, "mean_Å": 1.45}, "Ru": {"count": 3, "shortest_Å": 2.06, "mean_Å": 2.11}, "W": {"count": 1, "shortest_Å": 2.6, "mean_Å": 2.6}}, "charge_e": 0.84, "volume_Å³": 5.9, "moment_μB": 0.0}, "jump_Å": 2.13, "neighbours_left_behind": 2, "other_atoms_that_moved_over_1_Å": [], "band": [[0.0, 0.0], [0.5, 0.9], [1.2, 1.69], [1.4, 1.79], [1.8, 0.9], [2.1, 0.48], [2.1, 0.43]], "other_bands'_tops_eV": ["1.79", "1.83", "1.91 (unfinished)", "1.92 (unfinished)", "2.09 (unfinished)", "2.50 (unfinished)"], "moved_with_spin": false, "rise_in_the_cell's_pressure_from_start_to_top_GPa": 0.13}}, {"cell": 2, "solution_energy_eV": {"r²SCAN": -0.45, "PBEsol": -0.62, "RPBE": -0.35}, "barrier_eV": {"r²SCAN": 0.87, "PBEsol": 1.39, "RPBE": 0.99}, "top_over_the_element_eV": {"r²SCAN": 0.42, "PBEsol": 0.78, "RPBE": 0.64}, "end_over_start_eV": {"r²SCAN": 0.43, "PBEsol": 0.56, "RPBE": 0.39}, "log10_of_the_hop's_rate_per_s": {"100 °C": {"r²SCAN": 1.1, "PBEsol": -5.9, "RPBE": -0.5, "spread": 7.0}, "400 °C": {"r²SCAN": 6.6, "PBEsol": 2.7, "RPBE": 5.7, "spread": 3.9}}, "in_r²SCAN": {"start's_distance_from_the_void_Å": 0.4, "at_the_start": {"neighbours": {"Ru": {"count": 5, "shortest_Å": 2.06, "mean_Å": 2.28}, "W": {"count": 2, "shortest_Å": 2.45, "mean_Å": 2.5}}, "charge_e": -0.21, "volume_Å³": 8.1, "moment_μB": 0.0, "atoms_near": "Ru -0.80 -0.66 1.78; Ru 1.61 0.62 1.24; Ru 1.68 -0.76 -1.11; Ru -0.60 -2.34 -0.31; W -0.58 0.23 -2.37; W -0.34 2.15 1.34; Ru -2.54 0.22 -0.54; N -1.74 -1.24 -1.55; N 1.31 0.76 -2.38; N -2.08 2.03 0.33; Ru 1.36 2.34 -1.18; Ru 1.67 -2.07 1.47; N -1.20 -2.59 1.66; N 3.08 -1.28 0.29; Ru -1.44 2.68 -1.51"}, "host_atoms_displaced_over_1_Å_at_the_start": {}, "rise_in_the_cell's_pressure_on_insertion_GPa": 0.05, "estimated_change_at_a_relaxed_volume_eV": {"solution_energy": 0.0, "barrier": -0.05}, "at_the_top": {"neighbours": {"Ru": {"count": 6, "shortest_Å": 1.96, "mean_Å": 2.24}, "W": {"count": 1, "shortest_Å": 2.83, "mean_Å": 2.83}}, "charge_e": 0.14, "volume_Å³": 7.1, "moment_μB": 0.0, "atoms_near": "Ru -1.26 -0.78 -1.29; Ru 1.73 -0.53 0.86; Ru -1.32 1.20 1.05; Ru 1.28 0.63 -1.67; Ru 1.18 2.24 0.57; Ru -0.10 -2.43 0.97; W 0.98 -2.30 -1.31; Ru 0.04 -0.27 2.95; N 2.93 0.34 -0.52; N -2.76 -0.23 1.33; N -2.12 0.62 -2.38; N 1.90 -1.14 -2.71"}, "moving_most_across_the_top": "the guest", "at_the_end": {"neighbours": {"N": {"count": 1, "shortest_Å": 1.49, "mean_Å": 1.49}, "Ru": {"count": 5, "shortest_Å": 2.02, "mean_Å": 2.16}, "W": {"count": 1, "shortest_Å": 2.28, "mean_Å": 2.28}}, "charge_e": 0.49, "volume_Å³": 5.2, "moment_μB": 0.0}, "jump_Å": 3.23, "neighbours_left_behind": 5, "other_atoms_that_moved_over_1_Å": [], "band": [[0.0, 0.0], [0.2, 0.25], [0.0, 0.24], [0.4, 0.03], [1.1, 0.34], [1.9], [2.5, 0.64], [3.1, 0.11], [3.2, 0.25], [3.1, 0.47], [3.2, 0.46]], "band's_warnings": ["neb_end_point"], "other_bands'_tops_eV": ["1.05", "1.14", "1.14 (unfinished)", "1.68 (unfinished)", "1.98 (unfinished)"], "moved_with_spin": false, "rise_in_the_cell's_pressure_from_start_to_top_GPa": 1.56}}, {"cell": 2, "solution_energy_eV": {"r²SCAN": -0.64, "PBEsol": -0.65, "RPBE": -0.53}, "barrier_eV": {"r²SCAN": 0.69, "PBEsol": 0.73, "RPBE": 0.66}, "top_over_the_element_eV": {"r²SCAN": 0.05, "PBEsol": 0.08, "RPBE": 0.13}, "end_over_start_eV": {"r²SCAN": 0.39, "PBEsol": 0.27, "RPBE": 0.38}, "log10_of_the_hop's_rate_per_s": {"100 °C": {"r²SCAN": 3.5, "PBEsol": 3.0, "RPBE": 4.0, "spread": 1.0}, "400 °C": {"r²SCAN": 8.0, "PBEsol": 7.7, "RPBE": 8.2, "spread": 0.5}}, "in_r²SCAN": {"start's_distance_from_the_void_Å": 0.9, "at_the_start": {"neighbours": {"N": {"count": 1, "shortest_Å": 1.44, "mean_Å": 1.44}, "Ru": {"count": 5, "shortest_Å": 2.07, "mean_Å": 2.29}, "W": {"count": 1, "shortest_Å": 2.72, "mean_Å": 2.72}}, "charge_e": 0.66, "volume_Å³": 5.6, "moment_μB": 0.0, "atoms_near": "N -1.26 0.69 0.09; Ru 1.41 -1.12 -1.01; Ru 0.74 -1.14 1.66; Ru 0.40 1.76 1.23; Ru 0.49 1.77 -1.40; W -1.73 -0.16 2.09; Ru -1.06 -2.42 -0.62; N -1.05 -2.07 1.42; Ru 2.69 0.42 0.84; N -0.55 0.61 -2.73; W -2.21 1.43 -1.62; N -2.66 -0.80 -1.38; Ru -3.09 1.59 0.94"}, "host_atoms_displaced_over_1_Å_at_the_start": {}, "rise_in_the_cell's_pressure_on_insertion_GPa": 0.73, "estimated_change_at_a_relaxed_volume_eV": {"solution_energy": -0.01, "barrier": 0.0}, "at_the_top": {"neighbours": {"Ru": {"count": 7, "shortest_Å": 1.97, "mean_Å": 2.27}}, "charge_e": 0.07, "volume_Å³": 7.0, "moment_μB": 0.0, "atoms_near": "Ru 1.01 0.28 1.67; Ru -0.39 -1.78 -0.86; Ru -1.32 1.20 -1.07; Ru 2.24 -0.73 -0.40; Ru 1.40 1.74 -0.89; Ru -1.45 1.22 1.53; Ru -1.08 -1.53 1.81; N 1.01 0.92 -2.63; W -0.48 -0.42 -3.12; N -3.11 0.53 0.49; Ru 1.05 -2.84 1.11; N 0.86 -1.82 -2.55; N -2.33 0.14 -2.43; W 0.90 2.74 2.07"}, "moving_most_across_the_top": "the guest", "at_the_end": {"neighbours": {"N": {"count": 1, "shortest_Å": 1.55, "mean_Å": 1.55}, "Ru": {"count": 5, "shortest_Å": 2.02, "mean_Å": 2.2}, "W": {"count": 1, "shortest_Å": 2.43, "mean_Å": 2.43}}, "charge_e": 0.49, "volume_Å³": 5.5, "moment_μB": 0.0}, "jump_Å": 3.02, "neighbours_left_behind": 5, "other_atoms_that_moved_over_1_Å": [], "band": [[0.0, 0.0], [0.6, 0.61], [0.9, 0.63], [1.3, 0.65], [1.9, 0.68], [2.2, 0.64], [2.5, 0.48], [2.9, 0.36], [3.0, 0.33]], "band's_warnings": ["neb_end_point"], "other_bands'_tops_eV": ["0.68", "0.68", "1.29 (unfinished)", "1.70 (unfinished)"], "moved_with_spin": false, "rise_in_the_cell's_pressure_from_start_to_top_GPa": 0.16}}, {"cell": 3, "solution_energy_eV": {"r²SCAN": -0.06, "PBEsol": -0.27, "RPBE": 0.13}, "barrier_eV": {"r²SCAN": 0.8, "PBEsol": 0.94, "RPBE": 0.61}, "top_over_the_element_eV": {"r²SCAN": 0.74, "PBEsol": 0.68, "RPBE": 0.74}, "end_over_start_eV": {"r²SCAN": 0.27, "PBEsol": 0.44, "RPBE": 0.01}, "log10_of_the_hop's_rate_per_s": {"100 °C": {"r²SCAN": 2.1, "PBEsol": 0.1, "RPBE": 4.6, "spread": 4.5}, "400 °C": {"r²SCAN": 7.2, "PBEsol": 6.1, "RPBE": 8.6, "spread": 2.5}}, "host_settled_by_eV": {"r²SCAN": 0.28}, "in_r²SCAN": {"start's_distance_from_the_void_Å": 1.1, "at_the_start": {"neighbours": {"N": {"count": 2, "shortest_Å": 1.44, "mean_Å": 1.46}, "Ru": {"count": 2, "shortest_Å": 2.16, "mean_Å": 2.3}, "W": {"count": 2, "shortest_Å": 2.32, "mean_Å": 2.42}}, "charge_e": 1.4, "volume_Å³": 3.9, "moment_μB": 0.0, "atoms_near": "N 0.82 -0.96 -0.69; N -1.26 0.60 -0.47; Ru 0.85 0.68 1.87; W -1.82 -0.08 1.44; Ru 0.48 -2.13 1.06; N 0.95 1.61 -1.61; W 2.42 0.48 -0.53; N -1.65 -2.02 1.22; W -0.91 2.30 -1.65; N 2.22 1.96 0.90; Ru -2.38 -0.19 -2.11; W 1.24 -2.65 -1.53; Ru 1.32 0.20 -3.03; N -1.04 3.29 0.15; N -0.73 -0.08 -3.44; W 0.95 3.41 0.49"}, "host_atoms_displaced_over_1_Å_at_the_start": {"N": 2}, "rise_in_the_cell's_pressure_on_insertion_GPa": -0.17, "estimated_change_at_a_relaxed_volume_eV": {"solution_energy": 0.0, "barrier": -0.01}, "at_the_top": {"neighbours": {"N": {"count": 1, "shortest_Å": 1.38, "mean_Å": 1.38}, "Ru": {"count": 1, "shortest_Å": 1.89, "mean_Å": 1.89}, "W": {"count": 2, "shortest_Å": 2.43, "mean_Å": 2.47}}, "charge_e": 0.93, "volume_Å³": 7.5, "moment_μB": 0.0, "atoms_near": "N 0.67 0.12 -1.20; Ru -0.40 -0.99 1.56; W 1.34 2.03 -0.13; W 0.29 -2.07 -1.40; N 1.66 -1.47 1.62; Ru -0.21 1.79 2.41; N -0.27 2.79 -1.13; Ru 0.21 1.51 -2.66; N -2.47 -0.78 1.74; W 1.86 0.25 2.55; N 2.75 1.10 1.16; N -1.10 -1.44 -2.62; N 2.29 -1.96 -1.32; W -2.57 1.17 1.70; W 2.07 -0.25 -2.69; N -2.65 2.24 0.11; N -3.32 -0.83 -1.03; Ru -2.29 -2.46 -1.29"}, "moving_most_across_the_top": "W, 2.5 Å from the guest", "at_the_end": {"neighbours": {"N": {"count": 2, "shortest_Å": 1.41, "mean_Å": 1.45}, "Ru": {"count": 1, "shortest_Å": 1.98, "mean_Å": 1.98}, "W": {"count": 3, "shortest_Å": 2.69, "mean_Å": 2.78}}, "charge_e": 1.59, "volume_Å³": 4.5, "moment_μB": 0.0}, "jump_Å": 2.53, "neighbours_left_behind": 3, "other_atoms_that_moved_over_1_Å": ["N 1.5", "W 1.4"], "band": [[0.0, 0.0], [0.2, 0.44], [0.7, 0.48], [0.7, 0.43], [0.8, 0.59], [1.1, 0.66], [1.3, 0.72], [1.7, 0.85], [1.9, 0.52], [2.0, 0.5], [2.5, 0.22]], "other_bands'_tops_eV": ["0.85", "1.12", "1.12", "1.12 (unfinished)", "1.45 (unfinished)"], "moved_with_spin": false, "rise_in_the_cell's_pressure_from_start_to_top_GPa": 1.56}}, {"cell": 3, "solution_energy_eV": {"r²SCAN": -0.78, "PBEsol": -0.97, "RPBE": -0.65}, "barrier_eV": {"r²SCAN": 0.8, "PBEsol": 0.71, "RPBE": 0.65}, "top_over_the_element_eV": {"r²SCAN": 0.02, "PBEsol": -0.26, "RPBE": 0.0}, "end_over_start_eV": {"r²SCAN": 0.67, "PBEsol": 0.69, "RPBE": 0.54}, "log10_of_the_hop's_rate_per_s": {"100 °C": {"r²SCAN": 2.1, "PBEsol": 3.3, "RPBE": 4.1, "spread": 2.0}, "400 °C": {"r²SCAN": 7.2, "PBEsol": 7.8, "RPBE": 8.3, "spread": 1.1}}, "in_r²SCAN": {"start's_distance_from_the_void_Å": 0.6, "at_the_start": {"neighbours": {"N": {"count": 1, "shortest_Å": 1.47, "mean_Å": 1.47}, "Ru": {"count": 5, "shortest_Å": 2.19, "mean_Å": 2.28}, "W": {"count": 1, "shortest_Å": 2.38, "mean_Å": 2.38}}, "charge_e": 0.65, "volume_Å³": 5.6, "moment_μB": 0.0, "atoms_near": "N -0.63 -0.57 1.20; Ru 2.11 -0.33 -0.49; Ru -0.89 1.45 -1.39; Ru -0.21 -1.25 -1.88; Ru 1.14 0.15 2.09; W 0.47 -2.26 0.60; Ru 1.07 2.13 0.14; N -2.05 1.41 0.23; Ru -0.90 1.98 1.98; N 1.35 2.06 -1.83; N -0.63 0.30 -3.05; W -2.78 0.09 1.54; N -3.29 -1.25 0.25; W -2.18 -2.72 -0.66"}, "host_atoms_displaced_over_1_Å_at_the_start": {"N": 1}, "rise_in_the_cell's_pressure_on_insertion_GPa": 0.01, "estimated_change_at_a_relaxed_volume_eV": {"solution_energy": 0.0, "barrier": -0.01}, "at_the_top": {"neighbours": {"N": {"count": 1, "shortest_Å": 1.44, "mean_Å": 1.44}, "Ru": {"count": 4, "shortest_Å": 2.07, "mean_Å": 2.22}, "W": {"count": 1, "shortest_Å": 2.49, "mean_Å": 2.49}}, "charge_e": 0.94, "volume_Å³": 5.1, "moment_μB": 0.0, "atoms_near": "N -1.28 -0.15 -0.64; Ru -0.07 0.89 1.87; Ru 1.80 0.85 -0.59; N 0.09 -1.94 0.76; Ru -0.03 0.00 -2.25; Ru 1.86 -1.07 1.26; W -1.94 -1.20 1.01; N -2.14 0.71 1.91; N -0.21 2.85 1.26; W -2.47 0.97 -1.77; Ru -0.04 -1.54 2.82; Ru 2.56 -1.62 -1.52; N 2.22 0.74 -2.53; N -2.50 -2.54 -0.32"}, "moving_most_across_the_top": "the guest", "at_the_end": {"neighbours": {"N": {"count": 1, "shortest_Å": 1.41, "mean_Å": 1.41}, "Ru": {"count": 3, "shortest_Å": 2.02, "mean_Å": 2.1}, "W": {"count": 1, "shortest_Å": 2.62, "mean_Å": 2.62}}, "charge_e": 0.94, "volume_Å³": 5.4, "moment_μB": 0.0}, "jump_Å": 2.06, "neighbours_left_behind": 5, "other_atoms_that_moved_over_1_Å": ["N 1.0"], "band": [[0.0, 0.0], [0.5, 0.47], [1.0, 0.38], [1.0, 0.27], [1.1, 0.2], [1.3, 0.3], [1.7, 0.81], [2.1, 0.7]], "other_bands'_tops_eV": ["0.89", "0.96", "1.50 (unfinished)", "1.89 (unfinished)"], "moved_with_spin": false, "rise_in_the_cell's_pressure_from_start_to_top_GPa": 0.46}}], "run_times": ["a search for paths on the learned potential PET-MAD-S 1.6 (109 atoms): 3,280 s on 16 vCPUs (Intel Xeon).", "r²SCAN relaxations and elastic bands in our DFT code, for a guest in a void, 15 runs (109 atoms): 32 to 166 s each on one H100.", "searches for saddles and their ends with a learned potential, and not DFT, 7 runs (109 atoms): 100 to 152 s each on one shared H100.", "searches for lower electronic states, and single points in r²SCAN, PBEsol and RPBE, in our DFT code, 8 runs (108 to 109 atoms): 42 to 118 s each on one H100.", "a search for paths on the learned potential PET-MAD-S 1.6, 2 runs (109 atoms): 1,451 to 2,464 s each on 4 vCPUs (AMD EPYC).", "r²SCAN relaxation of an element's crystal in our DFT code (12 atoms): 8 s on 8 vCPUs (AMD EPYC).", "PBEsol relaxation of an element's crystal in our DFT code (12 atoms): 7 s on 8 vCPUs (AMD EPYC).", "RPBE relaxation of an element's crystal in our DFT code (12 atoms): 7 s on 8 vCPUs (AMD EPYC).", "searches for lower electronic states, and single points in r²SCAN, PBEsol and RPBE, in our DFT code, 2 runs (108 atoms): 39 to 40 s each on one H200."]}